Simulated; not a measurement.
{"formula": "FrFeF3", "space_group": "C2/m", "property": "band gap", "method": {"name": "HSE06, without phonons or spin–orbit coupling, but for the values that name the coupling", "program": "dft", "known_error": "In our tests on 44 magnetic insulators of 3d metals, HSE06 missed the measured gap, mostly an edge of absorption, by 0.7 eV on average, and was usually too wide."}, "notes": ["Whether the gap is direct is judged in the zone of the magnetic cell, which is twice as large as the crystal's primitive cell and folds its bands.", "Excitations within a partly filled d shell can absorb light far below this gap.", "That is with the moments along c, and is only an estimate, since a magnet's band edges may be other states in the two methods.", "The remaining notes are on the crystal's structure and ground state.", "Nearly all the compounds of Fr from which the hull is built are copies of like elements' compounds, so a missing competing phase is likelier than usual.", "r²SCAN+U can choose the wrong magnetic order, or give one to a crystal that really has none.", "With a U, an order of the d orbitals can distort a crystal far more than it really does."], "values": {"band_gap_eV": 3.55, "gap_type": "indirect, but nearly direct", "least_direct_gap_eV": 3.57, "band_gap_with_spin_orbit_eV": 3.55, "sizes_of_the_largest_moments_within_atomic_spheres_μB": {"Fe": 3.51}}, "structure": {"cell": {"a": 11.022, "b": 6.376, "c": 8.592, "beta": 117.67}, "sites": [["Fr", "2a", 0, 0, 0], ["Fr", "4i", 0.214, 0, 0.6406], ["Fe", "2d", 0, 0.5, 0.5], ["Fe", "4i", 0.3781, 0, 0.1321], ["F", "2b", 0, 0.5, 0], ["F", "4e", 0.25, 0.25, 0], ["F", "4i", 0.3004, 0, 0.3248], ["F", "8j", 0.0097, 0.2865, 0.3157]], "relaxed_in": "r²SCAN+U (U = 2.5 eV on Fe)", "starting_structure": "a guess, made by putting other elements into another crystal's structure, with its cell estimated from like compounds, by learned potentials and a fit to DFT's volumes"}, "ground_state": {"method": "r²SCAN+U", "program": "dft", "energy_above_hull_meV_per_atom": 0, "band_gap_eV": 3.06, "band_gap_with_spin_orbit_eV": 3.06, "magnetic_order": "antiferromagnetic"}, "notes_on_the_results": {"notes": ["Spin–orbit coupling doesn't change the gap in r²SCAN+U on this structure, and so is taken not to change HSE06's.", "The remaining notes are on the crystal's structure and ground state.", "The crystal's relaxation began in space group R-3m with 15 atoms in the primitive cell, and didn't keep that symmetry."]}, "run_times": {"this_property": ["HSE06 single point with band energies, 2 runs (30 atoms, 12 k-points, bands at 3 k-points, spin-polarised): 84 s to 1.8 min each on 32 vCPUs (Intel Xeon).", "PBEsol+U single point, 2 runs (30 atoms, 9 k-points, spin-polarised): 51 to 91 s each on 4 vCPUs (Intel Xeon).", "PBEsol+U search for the lowest filling of the orbitals (30 atoms, 9 k-points, spin-polarised, light settings): 55 s on 16 vCPUs (AMD EPYC).", "Together these used 2.1 vCPU-hours."]}}